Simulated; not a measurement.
{"formula": "Sc4Pt", "space_group": "I4/m", "property": "plasma frequency and Fermi velocity", "method": {"name": "r²SCAN", "program": "The DFT code and BoltzTraP2 26.3.1", "known_error": "In our tests on 28 metals, its plasma frequencies missed the measured ones by 13% in the median and were mostly too high, most of all in the magnets Fe and FeSn, at 1.7 and 2.6 times the measured."}, "notes": ["BoltzTraP2 interpolated the bands from 136 irreducible k-points. The sums over the Fermi surface are at 300 K, without spin–orbit coupling. The plasma frequency is Drude's, unscreened. All electrons are taken to have one mean free path λ, which isn't calculated. Correlations that make electrons heavier are left out.", "These are the figures of the magnetic order that is given, and can change much with that order."], "caution": "The crystal's structure or ground state is in some doubt; see the notes after the results.", "structure": {"cell": {"a": 8.059, "c": 3.377}, "sites": [["Sc", "8h", 0.2332, 0.4208, 0], ["Pt", "2a", 0, 0, 0]], "relaxed_in": "r²SCAN", "starting_structure": "a calculated one from the Alexandria database"}, "values": {"plasma_frequency_eV": 2.51, "rms_fermi_velocity_1e5_m_per_s": 3.16, "resistivity_times_mean_free_path_1e-16_ohm_m2": 26.9, "lowest_plasma_frequency_eV": 1.57, "highest_plasma_frequency_eV": 3.75, "resistivity_times_mean_free_path_along_best_axis_1e-16_ohm_m2": 13.8, "resistivity_times_mean_free_path_along_worst_axis_1e-16_ohm_m2": 51.4}, "ground_state": {"method": "r²SCAN", "program": "dft", "energy_above_hull_meV_per_atom": 77, "magnetic_order": "antiferromagnetic"}, "notes_on_the_results": {"notes": ["The plasma frequency is 1.57 eV in the ab plane and 3.75 along c, with a root mean square of 2.51. On their own k-mesh, these sums have 0.53 states per eV and atom at the Fermi level.", "The resistivity times λ is 51.4 × 10⁻¹⁶ Ω m² in the ab plane and 13.8 along c, with a harmonic mean of 26.9.", "The remaining notes are on the crystal's structure and ground state.", "DFT often gives a metal weak moments that the real one lacks, so this one's may not be real."]}, "run_times": {"this_property": ["r²SCAN single point with band energies, 3 runs (10 atoms, 648 k-points, spin-polarised): from 37 s (bands at 55 k-points) to 48 s (bands at 320 k-points) on 16 vCPUs (AMD EPYC), summing to 2.1 min.", "BoltzTraP2, band interpolation and Boltzmann transport, 2 runs (10 atoms, 16 bands): 6 s (55 irreducible k-points) and 7 s (136 irreducible k-points) on 4 vCPUs (AMD EPYC).", "Together these used 35 vCPU-minutes."]}}